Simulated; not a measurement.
{"formula": "SrFeF5", "space_group": "Immm", "property": "orbital make-up of the electronic states", "method": {"name": "r²SCAN+U (U = 2.5 eV on Fe), with Löwdin's projections of the states", "program": "our DFT code", "known_error": "In our tests on eleven compounds of Cr to Ni, VASP's U, which acts on other orbitals than our DFT code's, gave the d states 1 to 9 points more of the valence edge, in one made the lowest empty state another band's, and moved the d states' centre up by up to 0.4 eV and the anion's p down by up to 0.6 in the five where those were compared, while another choice of orbitals often changes a share by 10 to 60% of itself."}, "notes": ["Our DFT code projects the states on free atoms' orbitals, made orthogonal by Löwdin's method, and our own script averages over energy, so counts and shares are approximate.", "A shell's centre is the mean energy of the middle 80% of its filled states, over all its element's atoms, and its marks are the means around their 10% and 90% points. Its count includes its share of the bonds, so a formally empty shell has one too.", "What a shell has below the lowest energy that is counted, as in the 2s bands of N, O and F, is left out, so its count can be short.", "Energies are from the valence-band top, and states are counted down to −12 eV. A shell may have gaps between its marks, so its centre is a mean and needn't be a level. Weight in a distant band can pull a mark far out, and the centre too.", "The U lowers the filled states of the shell that it acts on and raises the empty ones, so these figures depend on its size.", "The shares of the highest filled and the lowest empty state are means over any states that are degenerate with them. Those within 0.3 eV can differ, since a flatter band nearby can outweigh that state.", "The rest of the states lies in shells that aren't named, such as most elements' outer s, or in no orbital, as between the atoms. Most metals' empty p shells aren't projected on, so their neighbours' counts and shares take in part of that weight.", "The empty d shell of Sr is projected on for the shares, and not for the counts.", "The d shell of Sr is wide enough to take in part of the neighbours' states, so its weight in the filled states can be too high.", "The remaining notes are on the crystal's structure and ground state.", "In our tests on five chlorides and bromides, the gap in r²SCAN with a U was up to 1.5 eV too narrow. We have tested no fluoride, whose gap may be several eV too narrow.", "r²SCAN+U can choose the wrong magnetic order, or give one to a crystal that really has none."], "structure": {"cell": {"a": 3.977, "b": 6.771, "c": 8.512}, "sites": [["Sr", "2a", 0, 0, 0], ["Fe", "2c", 0.5, 0.5, 0], ["F", "2d", 0.5, 0, 0.5], ["F", "4h", 0, 0.2882, 0.5], ["F", "4i", 0, 0, 0.2782]], "relaxed_in": "r²SCAN+U (U = 2.5 eV on Fe)", "starting_structure": "a calculated one from the Open Quantum Materials Database"}, "values": {"filled_shells": {"Fe 3d": {"electrons_per_atom": 5.5, "centre_eV": -5.15, "lower_mark_eV": -6.4, "upper_mark_eV": -1.3}, "F 2p": {"electrons_per_atom": 5.7, "centre_eV": -2.16, "lower_mark_eV": -4.1, "upper_mark_eV": -1.1}}, "shares_within_0.3_eV_of_the_valence_band_top_percent": {"F 2p": 69, "Fe 3d": 27, "Sr 4d": 1, "the rest": 3}, "shares_within_0.3_eV_of_the_conduction_band_bottom_percent": {"Fe 3d": 92, "F 2p": 7}, "shares_of_the_highest_filled_state_percent": {"F 2p": 71, "Fe 3d": 26, "the rest": 3}, "shares_of_the_lowest_empty_state_percent": {"Fe 3d": 94, "F 2p": 5}}, "ground_state": {"method": "r²SCAN+U", "program": "our DFT code", "energy_above_hull_meV_per_atom": 45, "magnetic_order": "antiferromagnetic"}, "notes_on_the_results": {"notes": ["The remaining notes are on the crystal's structure and ground state.", "The crystal's relaxation began in space group C2/m with 7 atoms in the primitive cell, and ended within 0.03 Å of the higher symmetry of space group Immm.", "The crystal lies 45 meV per atom above another structure of this formula, a measured one (COD 1525539) in space group P2_1/c."]}, "run_times": {"this_property": ["Our DFT code, r²SCAN+U single point with density of states, 2 runs (14 atoms, 100 k-points, 968-point k-mesh for the density of states, spin-polarised): 2.6 to 3.1 min each on 16 vCPUs (Intel Xeon).", "Of these, the runs added for the analysis of the shells (methods run: r²SCAN+U) used 50 vCPU-minutes.", "Of these, the runs added for the analysis of the band edges (methods run: r²SCAN+U) used 42 vCPU-minutes.", "A calculation may also rest on runs that weren't added for it."]}}